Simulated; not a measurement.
{"formula": "NaPb2BiCl8", "space_group": "P2/m", "property": "orbital make-up of the electronic states", "method": {"name": "r²SCAN+rVV10, with Löwdin's projections of the states", "program": "our DFT code", "known_error": "In our tests on 61 crystals, our DFT code and VASP agreed within 0.05 eV on a centre and 1 point on a share nine times in ten, but another choice of orbitals often changes a share by 10 to 60% of itself, and typically moves a centre by 0.1 eV, or by 0.3 for an early metal's d and 0.7 for a metal's p."}, "notes": ["Our DFT code projects the states on free atoms' orbitals, made orthogonal by Löwdin's method, and our own script averages over energy, so counts and shares are approximate.", "A shell's centre is the mean energy of the middle 80% of its filled states, over all its element's atoms, and its marks are the means around their 10% and 90% points. Its count includes its share of the bonds, so a formally empty shell has one too.", "Energies are from the valence-band top, and states are counted down to −17 eV. A shell may have gaps between its marks, so its centre is a mean and needn't be a level. Weight in a distant band can pull a mark far out, and the centre too.", "The shares of the highest filled and the lowest empty state are means over any states that are degenerate with them. Those within 0.3 eV can differ, since a flatter band nearby can outweigh that state.", "The rest of the states lies in shells that aren't named, such as most elements' outer s, or in no orbital, as between the atoms. Most metals' empty p shells aren't projected on, so their neighbours' counts and shares take in part of that weight.", "These states are calculated without spin–orbit coupling, which would split Bi 6p and Pb 6p.", "The remaining notes are on the crystal's structure and ground state.", "Without spin–orbit coupling, the gap in r²SCAN+rVV10 of a compound of Pb, Bi or Po can be far wider than the real one, as it is in PbTe and Bi₂Te₃.", "With spin–orbit coupling a gap in r²SCAN+rVV10 is usually too narrow, so it needn't be nearer the real one than the gap without."], "structure": {"cell": {"a": 6.4, "b": 8.48, "c": 6.601, "beta": 90.06}, "sites": [["Na", "1a", 0, 0, 0], ["Pb", "2l", 0.5, 0.2414, 0.5], ["Bi", "1b", 0, 0.5, 0], ["Cl", "2m", 0.2517, 0, 0.6566], ["Cl", "2n", 0.231, 0.5, 0.6554], ["Cl", "4o", 0.2397, 0.2586, 0.1411]], "relaxed_in": "r²SCAN+rVV10", "starting_structure": "a calculated one from the Alexandria database"}, "values": {"filled_shells": {"Pb 6s": {"electrons_per_atom": 2.0, "centre_eV": -6.03, "lower_mark_eV": -7.9, "upper_mark_eV": -0.6}, "Pb 6p": {"electrons_per_atom": 1.2, "centre_eV": null, "lower_mark_eV": null, "upper_mark_eV": -2.0}, "Bi 6s": {"electrons_per_atom": 2.0, "centre_eV": -9.3, "lower_mark_eV": -13.2, "upper_mark_eV": -1.9}, "Bi 6p": {"electrons_per_atom": 1.8, "centre_eV": null, "lower_mark_eV": null, "upper_mark_eV": -2.9}, "Cl 3p": {"electrons_per_atom": 5.5, "centre_eV": -2.02, "lower_mark_eV": -3.6, "upper_mark_eV": -0.9}}, "shares_within_0.3_eV_of_the_valence_band_top_percent": {"Cl 3p": 76, "Pb 6s": 17, "Bi 6s": 5, "the rest": 1}, "shares_within_0.3_eV_of_the_conduction_band_bottom_percent": {"Bi 6p": 44, "Pb 6p": 29, "Cl 3p": 14, "the rest": 12}, "shares_of_the_highest_filled_state_percent": {"Cl 3p": 75, "Pb 6s": 16, "Bi 6s": 8, "the rest": 1}, "shares_of_the_lowest_empty_state_percent": {"Bi 6p": 51, "Pb 6p": 22, "Cl 3p": 16, "the rest": 11}}, "ground_state": {"method": "r²SCAN+rVV10", "program": "our DFT code", "energy_above_hull_meV_per_atom": 46, "magnetic_order": "none"}, "notes_on_the_results": {"notes": ["Part of Pb 6p lies far down, among the s bands, which pull its lower mark down to −14.4 eV, and can pull its centre too, which comes out at −4.67 eV, so neither is given as a value.", "Part of Bi 6p lies far down, among the s bands, which pull its lower mark down to −14.4 eV, and can pull its centre too, which comes out at −5.02 eV, so neither is given as a value."]}, "run_times": {"this_property": ["Our DFT code, r²SCAN+rVV10 single point with density of states (12 atoms, 48 k-points, 567-point k-mesh for the density of states): 32 s on 16 vCPUs (Intel Xeon)."]}}